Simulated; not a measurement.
{"formula": "SbAs", "space_group": "R3m", "property": "relaxed structure and ground state", "method": {"name": "r²SCAN", "program": "ABINIT 10.8.3", "in_general": "The crystal is relaxed with density functional theory in ABINIT, a plane-wave PAW code, using r²SCAN, a meta-GGA functional, with spin. DFT starts from a learned potential's guess (PET-MAD or PET-OMat) where that lies near the starting structure, and from the starting structure too where the guess goes far. A few collinear magnetic orders are tried wherever a moment survives, and the relaxation keeps the starting symmetry unless such an order lowers it. All this is at 0 K, for perfectly ordered crystals, without zero-point energy, spin–orbit coupling, a Hubbard U or long-range dispersion forces. ABINIT's PAW files are the JTH set, which was made with PBE.", "caveats": ["SbAs is usually described with Sb and As sharing the one site of arsenic's structure. This is an ordered model of it, in R3m."]}, "structure": {"cell": {"a": 4.064, "c": 11.187}, "sites": [["Sb", "3a", 0, 0, 0.232], ["As", "3a", 0, 0, 0.7747]], "relaxed_in": "r²SCAN", "starting_structure": "a guess, made by ordering Sb and As on the sites of arsenic's structure, in the cell of an entry of the Crystallography Open Database", "before_relaxation": {"space_group": "R3m", "cell": {"a": 4.025, "c": 10.837}, "sites": [["Sb", "3a", 0, 0, 0.232], ["As", "3a", 0, 0, 0.768]]}}, "values": {"volume_Å3_per_atom": 26.66, "density_g_per_cm3": 6.12, "formation_energy_eV_per_atom": -0.001, "band_gap_eV": 0.0, "magnetic_order": "none"}, "notes_on_the_results": {"notes": ["Relaxed SbAs: space group R3m, 2 atoms in the primitive cell, 26.66 Å³ per atom, 6.12 g/cm³", "Neighbours: Sb has 6 As (3 at 2.73 and 3 at 3.32 Å) [SbAs₃ trigonal pyramid]. As has 6 Sb (3 at 2.73 and 3 at 3.32 Å).", "The strongest bonds, judged by their lengths, form layers, and the shortest contact between those is Sb–As at 3.32 Å. The longer bonds between the layers would make it count as three-dimensional if all were about 0.1 Å shorter, so calling it layered says little about how firmly the layers hold.", "Formation energy: −0.001 eV per atom, from rhombohedral Sb (space group R-3m) and black As (space group Cmce, not its usual form).", "Magnetism: no moments survive from a start with parallel spins.", "Band gap (r²SCAN): none, as the valence and conduction bands overlap, by at least 0.53 eV. The density of states at the Fermi level, averaged over about 0.1 eV, is 0.11 per eV per atom."]}, "run_times": {"this_calculation": ["The learned potential PET-MAD, first guess at the structure, which DFT may not use (2 atoms): 29 s on 4 vCPUs (AMD EPYC).", "ABINIT, r²SCAN single point (2 atoms, 108 k-points, spin-polarised, light settings): 38 s on 16 vCPUs (Intel Xeon).", "The learned potential PET-OMat, finite-difference Hessian to precondition DFT's relaxation, 3 runs (2 atoms): 7 s each on 4 vCPUs (Intel Xeon), summing to 21 s.", "ABINIT, r²SCAN relaxation, 3 runs (2 atoms): from 1.7 min (6×6×6 k-mesh, 4 steps) to 4.1 min (13×13×13 k-mesh, 3 steps) on 16 vCPUs (Intel Xeon), summing to 8.6 min.", "ABINIT, r²SCAN single point with band energies (2 atoms, 1,024 k-points, bands at 1,097 k-points): 2.2 min on 16 vCPUs (Intel Xeon).", "Together these used 3.1 vCPU-hours."]}}